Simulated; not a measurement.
{"material": "amorphous Hf₅₇Al₂₈Si₁₅ oxide", "family": "amorphous high-κ oxides", "design": {"base": "Hf", "second": "Al", "second_percent": 28, "third": "Si", "third_percent": 15, "fourth": null, "fourth_percent": 0, "nitrogen": 0}, "nominal_atomic_percent": {"Al": 9.79, "Hf": 19.93, "O": 65.03, "Si": 5.24}, "method": "One cell of this glass, which learned potentials quenched from the melt and DFT then relaxed. One cell's values scatter about the glass's. Springs kept the hot anions from pairing. So fast a quench leaves more disorder than a real glass has, and the composition may really crystallise or unmix. VASP then calculated the cells in r²SCAN+rVV10 at one k-point, without spin. A cell counts as relaxed if no force is over 0.15 eV/Å. A learned potential proposes how the ions follow a strain or a field, and directions in which it slides are pinned. That can leave one cell's modulus a fifth too high. The moduli are Voigt's averages, an upper bound. Neighbours are counted within 1.32 times the cation's usual distance to its three nearest anions, and their means are over the cations. The mean bond length averages each kind of bond's median. The formation energy is from the elements' crystals and molecules, whose runs had their own cutoff and k-meshes, with no correction. The electrons' responses are plain r²SCAN's. The spectrum is of independent electrons on a finer mesh, with the empty bands raised by HSE06's shift. Tauc's line is fitted where α is 30,000 to 200,000 per cm, and no gap is given where it ends well below the cells' lowest transitions. The index is at 633 nm, from ε∞ in a finite field, with that spectrum's dispersion.", "check_against_measurements": {"summary": "Against measurements on dense films and bulk glasses of oxides and oxynitrides, this method's mean error, and its root-mean-square error in a change, were: density 1% low and 5% (45 cases); Young's modulus 18% low and 21% (29 cases); index 1% high and 3% (34 cases); dielectric constant κ 3% low and 37% (76 cases); Tauc gap 13% low and 23% (31 cases, and 1 with no value). Over amorphous materials of all sorts, they were 1% high and 2% for 50 bond lengths, and 1% high and 13% for 53 coordination numbers. No formation energy or thermal conductivity was compared.", "properties": {"density": {"bar": "met", "least_change_taken_as_resolved": "12%"}, "Young's modulus": {"bar": "missed, with an error in a change of 21% (23% among films), against a bar of 11% and 64% for predicting no change", "least_change_taken_as_resolved": "26%"}, "refractive index": {"bar": "missed, with an error in a change of 4.1% among films, against a bar of 3.5% and 19% for predicting no change", "least_change_taken_as_resolved": "7%"}, "dielectric constant κ": {"bar": "missed, with an error in a change of 37% (45% among films), against a bar of 15% and 90% for predicting no change", "least_change_taken_as_resolved": "57%"}, "Tauc gap": {"bar": "missed, with an error in a change of 23%, against a bar of 9% and 39% for predicting no change", "least_change_taken_as_resolved": "26%"}, "mean bond length": {"bar": "missed, with an error in a change of 2.7% among films, against a bar of 2% and 22% for predicting no change", "least_change_taken_as_resolved": "4%"}, "mean coordination number": {"bar": "missed, with an error in a change of 13% (15% among films), against a bar of 10% and 69% for predicting no change", "least_change_taken_as_resolved": "17%"}}}, "atoms_in_the_cell": {"Al": 10, "Hf": 20, "O": 65, "Si": 5}, "density_g_per_cm3": 6.834, "youngs_modulus_gpa": 134.331, "mean_coordination": 5.457, "mean_bond_length_angstrom": 1.978, "formation_energy_ev_per_atom": -3.447, "static_dielectric_constant": 12.686, "refractive_index": 1.898, "tauc_gap_ev": 5.82, "bulk_modulus_gpa": 107.91, "shear_modulus_gpa": 51.964, "electronic_dielectric_constant": 3.518, "hse06_gap_between_levels_at_gamma_ev": 5.34, "failures": [], "structure_from_the_learned_potential": {"cubic_cell_side_angstrom": 10.706, "positions_angstrom": {"Al": [[10.363, 0.142, 0.032], [8.338, 1.492, 4.086], [7.31, 9.27, 3.442], [1.776, 0.659, 2.414], [7.221, 0.461, 8.999], [4.173, 1.57, 0.811], [2.117, 9.288, 4.542], [6.66, 9.161, 6.776], [7.39, 4.311, 10.27], [4.964, 4.733, 5.426]], "Hf": [[8.099, 5.99, 2.694], [5.852, 3.418, 2.58], [2.476, 4.372, 1.757], [10.434, 5.695, 0.399], [10.361, 6.042, 7.375], [2.281, 3.571, 7.131], [9.055, 8.524, 9.209], [0.093, 4.231, 4.084], [4.905, 7.297, 2.671], [7.68, 1.254, 1.181], [7.58, 3.396, 6.837], [4.888, 3.151, 8.833], [2.876, 7.002, 10.67], [2.556, 6.535, 4.882], [10.052, 2.619, 8.768], [9.571, 8.929, 5.271], [0.224, 1.338, 5.563], [10.639, 8.586, 2.085], [3.696, 8.895, 7.699], [5.193, 1.453, 6.016]], "O": [[8.689, 1.055, 9.848], [3.151, 3.995, 8.822], [5.866, 4.688, 9.542], [7.432, 9.369, 5.22], [9.969, 6.654, 2.093], [1.175, 7.635, 0.658], [5.331, 8.888, 8.817], [4.84, 8.111, 0.547], [6.934, 7.636, 2.788], [0.671, 5.859, 5.671], [5.493, 3.603, 6.847], [3.537, 2.022, 6.933], [0.618, 8.419, 4.148], [5.167, 10.14, 6.634], [8.548, 5.402, 6.954], [6.17, 5.331, 2.401], [9.708, 7.99, 7.203], [6.476, 1.689, 7.975], [1.637, 0.274, 4.123], [3.285, 5.06, 6.144], [7.799, 9.787, 8.038], [7.372, 7.892, 10.084], [8.556, 7.07, 4.918], [6.733, 5.11, 5.424], [8.965, 4.777, 3.967], [5.457, 9.412, 2.988], [1.926, 5.193, 3.484], [4.08, 3.216, 1.454], [9.086, 8.949, 3.231], [2.75, 8.351, 5.952], [0.542, 1.645, 10.262], [6.578, 10.358, 10.553], [10.043, 6.678, 9.374], [0.611, 10.068, 6.414], [3.086, 8.176, 3.436], [2.95, 7.381, 8.76], [9.357, 0.228, 5.024], [8.35, 5.329, 0.691], [9.987, 2.35, 4.054], [7.656, 0.228, 2.937], [4.378, 1.533, 9.871], [4.885, 3.364, 4.297], [9.712, 1.533, 1.427], [6.642, 7.39, 6.825], [2.485, 10.223, 8.376], [9.37, 2.389, 6.812], [0.799, 10.333, 1.443], [5.573, 1.211, 1.927], [0.238, 4.079, 1.968], [0.879, 1.512, 7.651], [4.541, 6.258, 4.407], [1.648, 2.27, 1.713], [7.139, 1.985, 5.377], [9.485, 9.284, 0.394], [8.26, 3.648, 8.817], [7.649, 2.639, 2.82], [4.416, 0.691, 4.333], [1.775, 5.22, 0.098], [10.648, 10.053, 9.04], [0.441, 4.244, 8.005], [1.246, 3.106, 5.38], [10.192, 3.72, 10.517], [3.431, 0.264, 1.893], [6.816, 2.889, 0.466], [3.694, 6.019, 1.585]], "Si": [[7.567, 6.383, 5.987], [4.77, 0.137, 2.904], [6.018, 8.763, 10.266], [1.002, 10.581, 7.924], [0.136, 2.635, 0.932]]}}, "structure_relaxed_by_dft": {"cubic_cell_side_angstrom": 10.685, "positions_angstrom": {"Al": [[10.357, 0.135, 0.052], [8.323, 1.491, 4.058], [7.292, 9.247, 3.429], [1.771, 0.658, 2.422], [7.196, 0.463, 8.966], [4.15, 1.56, 0.806], [2.134, 9.268, 4.519], [6.641, 9.143, 6.767], [7.362, 4.326, 10.258], [4.948, 4.722, 5.421]], "Hf": [[8.095, 5.982, 2.737], [5.834, 3.399, 2.574], [2.467, 4.365, 1.743], [10.399, 5.682, 0.404], [10.351, 6.034, 7.381], [2.259, 3.566, 7.137], [9.045, 8.516, 9.188], [0.106, 4.223, 4.087], [4.903, 7.267, 2.656], [7.655, 1.237, 1.156], [7.574, 3.409, 6.8], [4.894, 3.161, 8.835], [2.874, 6.969, 10.63], [2.55, 6.514, 4.879], [10.003, 2.607, 8.762], [9.553, 8.919, 5.256], [0.206, 1.34, 5.564], [10.626, 8.559, 2.086], [3.696, 8.894, 7.671], [5.184, 1.475, 6.0]], "O": [[8.666, 1.071, 9.805], [3.148, 4.001, 8.815], [5.828, 4.724, 9.563], [7.414, 9.341, 5.206], [9.964, 6.626, 2.117], [1.174, 7.613, 0.652], [5.337, 8.874, 8.786], [4.825, 8.086, 0.535], [6.926, 7.618, 2.77], [0.681, 5.846, 5.67], [5.493, 3.618, 6.851], [3.53, 2.034, 6.922], [0.628, 8.398, 4.142], [5.152, 10.124, 6.61], [8.549, 5.393, 6.928], [6.17, 5.312, 2.416], [9.679, 7.972, 7.174], [6.446, 1.686, 7.945], [1.642, 0.27, 4.126], [3.277, 5.041, 6.133], [7.791, 9.774, 8.014], [7.367, 7.875, 10.065], [8.532, 7.048, 4.877], [6.718, 5.098, 5.41], [8.95, 4.745, 4.006], [5.452, 9.382, 2.962], [1.922, 5.19, 3.472], [4.071, 3.207, 1.446], [9.069, 8.927, 3.221], [2.753, 8.347, 5.938], [0.551, 1.644, 10.243], [6.567, 10.34, 10.53], [10.015, 6.675, 9.359], [0.594, 10.058, 6.416], [3.088, 8.15, 3.414], [2.942, 7.367, 8.72], [9.326, 0.23, 5.006], [8.335, 5.321, 0.708], [9.979, 2.336, 4.027], [7.639, 0.223, 2.916], [4.374, 1.52, 9.845], [4.88, 3.331, 4.31], [9.689, 1.505, 1.416], [6.634, 7.372, 6.817], [2.492, 10.217, 8.368], [9.359, 2.396, 6.788], [0.813, 10.303, 1.443], [5.558, 1.21, 1.923], [0.229, 4.07, 1.966], [0.872, 1.521, 7.653], [4.535, 6.234, 4.399], [1.644, 2.267, 1.719], [7.129, 1.986, 5.353], [9.457, 9.273, 0.406], [8.218, 3.661, 8.793], [7.637, 2.633, 2.792], [4.405, 0.667, 4.331], [1.759, 5.203, 0.085], [10.63, 10.032, 9.036], [0.424, 4.236, 8.0], [1.249, 3.093, 5.371], [10.158, 3.709, 10.5], [3.419, 0.26, 1.891], [6.792, 2.885, 0.453], [3.693, 5.991, 1.568]], "Si": [[7.559, 6.369, 5.971], [4.759, 0.128, 2.897], [6.007, 8.742, 10.243], [1.005, 10.571, 7.922], [0.127, 2.628, 0.936]]}}, "run_times": ["melt and quench on the learned potential PET-MAD-S 1.6 (with VASP's single points, to correct its pressure), 6 runs (100 to 103 atoms): 6,459 to 8,254 s each on 4 vCPUs (AMD EPYC).", "r²SCAN+rVV10 relaxation in VASP, 6 runs (100 to 103 atoms): 406 to 1,111 s each on 16 vCPUs (AMD EPYC, Intel Xeon).", "r²SCAN response to a field in VASP, 4 runs (100 to 103 atoms): 1,271 to 2,251 s each on 16 vCPUs (AMD EPYC).", "r²SCAN+rVV10 force constants in VASP, 4 runs (100 to 103 atoms): 333 to 848 s each on 16 vCPUs (AMD EPYC).", "r²SCAN+rVV10 elastic constants in VASP, 6 runs (100 to 103 atoms): 738 to 1,164 s each on 16 vCPUs (AMD EPYC, Intel Xeon).", "HSE06 levels in VASP, 4 runs (100 to 103 atoms): 197 to 269 s each on 16 vCPUs (AMD EPYC, Intel Xeon).", "r²SCAN optical spectrum in VASP, 4 runs (100 to 103 atoms): 559 to 1,027 s each on 16 vCPUs (AMD EPYC)."]}